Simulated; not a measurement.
{"formula": "Li5MnOF5", "space_group": "P-6m2", "property": "relaxed structure and formation energy", "method": {"name": "r²SCAN+U (U = 1.7 eV on Mn)", "program": "dft", "known_error": "On oxides and halides with a U in our tests, it missed measured formation enthalpies by 0.03 eV per atom and volumes by 1% on average. Its competing phases and elements may have used any of our builds. Put on one zero, their energies agreed within 0.13 meV per atom in nine of ten, but about one magnetic run in fifty ended in another state."}, "notes": ["A learned potential took the relaxation's first steps, and DFT finished it. No distortion of lower symmetry was looked for, except any that an order of spins or orbitals brings, so the crystal may be unstable against one.", "The hull is built from a list of measured and predicted phases of these elements, in the same method. Most of those were relaxed by a learned potential and then loosely by DFT, which in a few left the potential's cell as it was.", "The energies of the metals with a U, and of O₂, F₂ and Cl₂, each have a shift that is fitted to measured formation enthalpies.", "In our tests on fluorides of Cr and Co, the method favoured the metal's higher valence by about 0.2 eV per metal atom, which bears on the energy above the hull.", "A label such as Li1 counts that element's sites, in the structure's order.", "The formation energy is relative to bcc Li, Mn's fitted energy, O₂'s fitted energy and F₂'s fitted energy.", "Its gap is called direct or indirect in the zone of the magnetic cell, which is 4 times as large as the crystal's primitive cell and folds its bands.", "In our tests on five chlorides and bromides, the gap in r²SCAN with a U was up to 1.5 eV too narrow. We have tested no fluoride, whose gap may be several eV too narrow.", "r²SCAN+U can choose the wrong magnetic order, or give one to a crystal that really has none."], "caution": "Some of these results are doubtful; see the notes after them.", "values": {"formation_energy_eV_per_atom": -2.915, "energy_above_hull_meV_per_atom": 65, "band_gap_eV": 2.59, "gap_is_direct": false, "least_direct_gap_eV": 2.83, "density_g_per_cm3": 2.69, "volume_Å3_per_atom": 10.31, "magnetic_order": "antiferromagnetic", "kind_of_order_is_decided_in_this_method": true, "net_moment_μB_per_formula_unit": 0.0, "dimensions_of_bonding": 3, "is_polar": false, "nearest_neighbours_Å": {"Li–F": 1.95, "Mn–O": 1.96}, "neighbours": {"Li1 and Li3": "5 F at 1.95 to 1.96 Å [LiF₅ trigonal bipyramid]", "Li2": "4 F (3 at 1.96 and 1 at 1.99 Å) and 1 O at 2.24 Å [LiF₄O trigonal bipyramid]", "Mn": "3 O at 1.96 Å and 2 F at 2.30 Å [MnO₃F₂ trigonal bipyramid]", "O": "3 Mn at 1.96 Å and 2 Li at 2.24 Å", "F1 and F2": "5 Li at 1.95 to 1.99 Å", "F3": "4 Li (1 at 1.95 and 3 at 1.96 Å) and 1 Mn at 2.30 Å"}, "shortest_distances_of_other_pairs_Å": {"Li–Li": 2.76, "Li–Mn": 2.97, "Mn–Mn": 3.4}, "lowest_mixture_of_other_formulas": [{"formula": "LiF", "space_group": "Fm-3m", "share_of_atoms": 0.833, "formation_energy_eV_per_atom": -3.182, "structure_is_from": "the Materials Project"}, {"formula": "MnO", "space_group": "Fm-3m", "share_of_atoms": 0.167, "formation_energy_eV_per_atom": -1.97, "structure_is_from": "the Materials Project"}], "energy_above_that_mixture_meV_per_atom": 65}, "structure": {"cell": {"a": 3.396, "c": 12.382}, "sites": [["Li", "1a", 0, 0, 0], ["Li", "2g", 0, 0, 0.3194], ["Li", "2h", "1/3", "2/3", 0.1573], ["Mn", "1d", "1/3", "2/3", 0.5], ["O", "1b", 0, 0, 0.5], ["F", "1c", "1/3", "2/3", 0], ["F", "2g", 0, 0, 0.1583], ["F", "2h", "1/3", "2/3", 0.3145]], "relaxed_in": "r²SCAN+U (U = 1.7 eV on Mn)", "before_relaxation": {"source": "a calculated one from the Materials Project", "space_group": "P3m1", "cell": {"a": 3.298, "c": 14.925}, "sites": [["Li", "1a", 0, 0, 0], ["Li", "1a", 0, 0, 0.3214], ["Li", "1a", 0, 0, 0.6433], ["Li", "1b", "1/3", "2/3", 0.16], ["Li", "1b", "1/3", "2/3", 0.4825], ["Mn", "1b", "1/3", "2/3", 0.8139], ["O", "1a", 0, 0, 0.7764], ["F", "1a", 0, 0, 0.1266], ["F", "1a", 0, 0, 0.4489], ["F", "1b", "1/3", "2/3", 0.2873], ["F", "1b", "1/3", "2/3", 0.6091], ["F", "1b", "1/3", "2/3", 0.9672]]}}, "notes_on_the_results": {"notes": ["The crystal's relaxation moved far from the starting structure.", "The crystal's relaxation began in space group P3m1 with 12 atoms in the primitive cell, and ended within 0.03 Å of the higher symmetry of space group P-6m2.", "Through its 5 F, Li1 shares edges with 6 Li, and corners with 8 Li (Li–F–Li 120 to 180°). Through its 1 O and 4 F, Li2 shares edges with 3 Li and 3 Mn, and corners with 8 Li (Li–F/O–Li 120 to 180°). Through its 5 F, Li3 shares edges with 6 Li, and corners with 7 Li (Li–F–Li 120 to 180°) and 1 Mn. Through its 3 O and 2 F, Mn shares edges with 6 Li, and corners with 2 Li and 6 Mn (Mn–O–Mn 120°).", "No other structure of this formula was found to lie lower.", "A non-collinear magnetic order, of which none was calculated, is likely to be lower.", "In its magnetic order, a distortion strains the crystal by up to 0.4% and shifts atoms by up to 0.09 Å, which is averaged out in the structure that is given.", "Occupations of the d shells' natural orbitals, out of 1 for each spin, with U = 1.7 eV on Mn: Mn, majority 1.00 × 2, 0.99, 0.98, 0.97 and minority 0.11, 0.10, 0.07, 0.04 × 2."]}, "run_times": {"relaxation_and_ground_state": ["The learned potential PET-OMat, first guess at the structure, which DFT may not use (12 atoms): 8 s on 4 vCPUs (Intel Xeon).", "r²SCAN+U single point, 8 runs (spin-polarised): from 9 s (12 atoms, 144 k-points, light settings) to 33 s (12 atoms, 200 k-points, light settings) on 4 vCPUs (Intel Xeon), summing to 2.6 min.", "r²SCAN+U single point, 6 runs (spin-polarised): from 7 s (24 atoms, 64 k-points, light settings) to 52 s (48 atoms, 36 k-points, light settings) on 16 vCPUs (Intel Xeon), summing to 2.0 min.", "r²SCAN+U search for the lowest filling of the orbitals (12 atoms, 25 k-points, spin-polarised, light settings): 13 s on 4 vCPUs (Intel Xeon).", "r²SCAN+U relaxation, 9 runs (spin-polarised): from 13 s (12 atoms, 363 k-points, 2 steps) to 2.9 min (48 atoms, 24 k-points, 5 steps) on 16 vCPUs (Intel Xeon), summing to 7.5 min.", "r²SCAN+U single point with band energies, 3 runs (48 atoms, 144 k-points, spin-polarised): from 71 s (bands at 22 k-points) to 2.5 min (bands at 59 k-points) on 16 vCPUs (Intel Xeon), summing to 5.0 min.", "Together these used 4.1 vCPU-hours."]}}